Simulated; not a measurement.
{"formula": "Mg3BiSb", "space_group": "P3m1", "property": "lattice thermal conductivity", "of": {"temperature_K": 300}, "method": {"name": "the phonons' Boltzmann equation with three-phonon, four-phonon and isotope scattering, and wave-like tunnelling between branches, on forces from r²SCAN+rVV10", "program": "The DFT code, phono3py 4.13 and FourPhonon 1.3, with our own scripts for the force constants", "known_error": "In our test of r²SCAN near 300 K on 7 crystals with such strongly damped phonons, it was typically a factor of 1.4 from the measured value, and mostly too low."}, "notes": ["Bi and Sb are ordered here on sites with like surroundings, over which a real sample may mix them at random. The conductivity is the ordered model's. Scattering by disorder is left out, so the disordered alloy's may be several times lower, above all where it mixes unlike masses.", "The conductivity is a mean over directions, for the perfect lattice as it is at 0 K, whether or not that survives to this temperature.", "The force constants were fitted to the forces in 166 randomly displaced supercells, with Born charges found by perturbation theory with r²SCAN.", "The strongest bonds set the cubic forces' share, which says little of a loosely held atom.", "The carriers' medians are weighted by the heat that each mode carries, and that of the free path needn't be the product of the other two. These medians follow whichever modes still carry the heat, so more scattering can raise them.", "Branches are counted from the lowest at each wavevector.", "The phonons' mesh has 2,475 wavevectors, and a listed mode's share of the heat is that of all its equivalent wavevectors together. The modes nearest Γ also stand for the longer waves that the mesh misses, so their shares, and those of the lowest frequencies, depend on the mesh. The four-phonon rates are sampled at random, so the lifetime and share of a mode that is scattered mostly that way can be far off.", "Tunnelling between branches is in the conductivity, and is left out of the shares of the heat and of the medians.", "Wavevectors q are in the reciprocal axes of the conventional cell.", "The vibrations are calculated without spin–orbit coupling, which can shift them with such heavy atoms.", "The remaining notes are on the crystal's structure and ground state.", "The ground state's two gaps alone don't show whether spin–orbit coupling has inverted the bands.", "Without spin–orbit coupling, the gap in r²SCAN+rVV10 of a compound of Pb, Bi or Po can be far wider than the real one, as it is in PbTe and Bi₂Te₃.", "With spin–orbit coupling a gap in r²SCAN+rVV10 is usually too narrow, unless the bands are inverted, so it needn't be nearer the real one than the gap without."], "caution": "Some of these results are doubtful; see the notes after them.", "structure": {"cell": {"a": 4.599, "c": 7.295}, "sites": [["Mg", "1a", 0, 0, 0], ["Mg", "1b", "1/3", "2/3", 0.2624], ["Mg", "1c", "2/3", "1/3", 0.6403], ["Bi", "1a", 0, 0, 0.412], ["Sb", "1b", "1/3", "2/3", 0.8627]], "relaxed_in": "r²SCAN+rVV10", "starting_structure": "a calculated one from the Materials Project"}, "values": {"conductivity_W_per_m_K": 1.3, "conductivity_by_axis_W_per_m_K": {"a": 1.3, "b": 1.3, "c": 1.3}, "isotopically_pure_conductivity_W_per_m_K": 1.3, "conductivity_in_100_nm_grains_W_per_m_K": 1.0, "conductivity_by_axis_within_one_100_nm_grain_W_per_m_K": {"a": 1.1, "b": 1.1, "c": 0.86}, "frequency_below_which_heat_is_carried_in_100_nm_grains_cm-1": {"50%": 45, "90%": 189}, "percent_of_heat_by_the_lowest_three_branches_in_100_nm_grains": 71, "lattice_thermal_diffusivity_mm2_per_s": 0.86, "isochoric_heat_capacity_MJ_per_m3_K": 1.47, "heat_carriers": {"median_free_path_nm": 8.3, "median_speed_km_per_s": 1.9, "median_lifetime_ps": 5.2, "percent_of_heat_capacity_that_carries_half_the_heat": 1.8}, "frequency_below_which_heat_is_carried_cm-1": {"50%": 39, "90%": 100}, "percent_of_heat_by_frequency_cm-1": {"0 to 25": 29, "25 to 50": 38, "50 to 75": 16, "75 to 100": 7, "100 to 125": 1, "125 to 150": 1, "150 to 175": 0, "175 to 200": 1, "200 to 225": 2, "over 225": 5}, "percent_of_heat_by_branch": {"1": 21, "2": 28, "3": 28, "4": 7, "5": 4, "6": 2, "7 to 15": 9}, "modes_that_carry_the_most_heat": [{"branch": 3, "at": "q = (0, 0, 1/11)", "equivalent_wavevectors": 2, "frequency_cm-1": 17, "speed_km_per_s": 4.0, "lifetime_ps": 170, "percent_of_heat": 8.6}, {"branch": 3, "at": "q = (1/15, 0, 0)", "equivalent_wavevectors": 6, "frequency_cm-1": 21, "speed_km_per_s": 3.7, "lifetime_ps": 23, "percent_of_heat": 4.1}, {"branch": 2, "at": "q = (1/15, 0, 1/11)", "equivalent_wavevectors": 6, "frequency_cm-1": 16, "speed_km_per_s": 2.2, "lifetime_ps": 82, "percent_of_heat": 4.0}, {"branch": 1, "at": "q = (1/15, 0, 1/11)", "equivalent_wavevectors": 6, "frequency_cm-1": 15, "speed_km_per_s": 1.9, "lifetime_ps": 66, "percent_of_heat": 2.6}, {"branch": 2, "at": "q = (0, 1/15, 2/11)", "equivalent_wavevectors": 6, "frequency_cm-1": 23, "speed_km_per_s": 2.2, "lifetime_ps": 48, "percent_of_heat": 1.9}, {"branch": 3, "at": "q = (0, 1/15, 1/11)", "equivalent_wavevectors": 6, "frequency_cm-1": 26, "speed_km_per_s": 3.6, "lifetime_ps": 12, "percent_of_heat": 1.7}, {"branch": 2, "at": "q = (1/15, 1/15, 0)", "equivalent_wavevectors": 6, "frequency_cm-1": 21, "speed_km_per_s": 2.0, "lifetime_ps": 41, "percent_of_heat": 1.6}, {"branch": 3, "at": "q = (1/15, 1/15, 1/11)", "equivalent_wavevectors": 12, "frequency_cm-1": 37, "speed_km_per_s": 3.3, "lifetime_ps": 6.0, "percent_of_heat": 1.1}], "heat_capacity_weighted_anharmonic_linewidth_percent_of_frequency": 7.9, "cubic_forces_at_classical_thermal_displacements_percent_of_harmonic": 24, "four_phonon_percent_of_heat_carrying_phonons_scattering": 17, "tunnelling_percent_of_conductivity": 10}, "ground_state": {"method": "r²SCAN+rVV10", "program": "dft", "energy_above_hull_meV_per_atom": 6, "magnetic_order": "none"}, "notes_on_the_results": {"notes": ["The conductivity would be 20% higher without four-phonon scattering, and unchanged in the relaxation-time approximation.", "Our own correction for the longest sound waves, which phono3py's mesh samples poorly, gives 8% of the conductivity.", "The grains' walls are taken to scatter every phonon. The conductivity in grains includes 0.13 W/(m K) of tunnelling, which was calculated again with the walls' scattering added to the modes' widths. The values by axis within one grain include tunnelling.", "Tunnelling isn't calculated again for the mean values without four-phonon scattering and with one isotope of each element, but is held at 0.13 W/(m K).", "By the fitted force constants, the lowest optical mode at Γ is 68 cm⁻¹, moving the atoms mostly perpendicular to c, with 54% of its kinetic energy on Sb and 39% on Bi; and the lowest mode of the waves that double the cell, at M, is 21 cm⁻¹, moving the atoms mostly perpendicular to c, with 68% of its kinetic energy on Bi, 19% on Sb and 13% on Mg. Under 40 cm⁻¹ the fit can be off by tens of cm⁻¹, and can hide a weak instability. A mode can be low because its atoms are heavy, so these shares needn't show which atom is held most loosely.", "At 300 K its phonons are strongly damped. Heat then also shifts their frequencies, which is left out, and can change the value by a third or more.", "A separate calculation of its harmonic spectrum, by frozen waves, found no imaginary mode at its own wavevectors."]}, "run_times": {"this_property": ["Drawing of randomly displaced supercells: 1 s on 4 vCPUs (AMD EPYC).", "r²SCAN+rVV10 single point, 76 runs: from 6 s (30 atoms, 2×2×2 k-mesh) to 19 s (30 atoms, 3×3×3 k-mesh) on 16 vCPUs, summing to 11 min.", "r²SCAN+rVV10 single point, 94 runs: from 6 s (20 atoms, 2×2×2 k-mesh) to 18 s (25 atoms, 2×2×2 k-mesh) on 4 vCPUs (AMD EPYC), summing to 18 min.", "r²SCAN DFPT permittivity and Born charges with their ground state (5 atoms, 240 k-points, further k-points of its own for the field's response): 1.7 min on 4 vCPUs (Intel Xeon 6975P-C).", "phono3py and FourPhonon, phonon Boltzmann transport with three-phonon scattering and randomly sampled four-phonon processes, after a fit of force constants to given forces (5 atoms, 2,475 three-phonon q-points): 2.4 min on 16 vCPUs (Intel Xeon).", "Together these used 5.0 vCPU-hours."]}}